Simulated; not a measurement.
{"step": "TaBr5* → TaBr4* + Br*", "covered_by": "Ta*, 27 in the cell, or 17.7 a nm²", "face": "TaSi₂(10-12)", "about": "Part of a network of reactions for the thermal atomic layer deposition of TaSi2 on itself. The slab was cut from the crystal at rev-vdW-DF2's lattice (a = 4.800, c = 6.586 Å), and is 7.6 Å thick, with its lowest 52% of atoms held and Si outermost. In rev-vdW-DF2 it had the lowest surface energy of 24 endings of 6 low-index faces that aren't polar, each in its smallest cell, at chemical potentials midway between those of the film's equilibria with its two neighbouring solids. In rev-vdW-DF2's tests of this slab with Cl, CO and an adatom, a finer k-mesh than the energies' moved an energy of adsorption by up to 0.009 eV (0.6%), a wider cell (where the site was the same) by 0.01 eV (0.7%), and more held layers by 0.06 eV (3.8%), where the percentages are of those energies' mean size.", "method": "Plane-wave PAW DFT in our DFT code. rev-vdW-DF2 made the structures and vibrations, from starts that learned potentials proposed, and r²SCAN+rVV10, optB88-vdW and RPBE are single points on those structures. optB88-vdW is close kin to rev-vdW-DF2, so their agreement shows little. RPBE has no dispersion, so it binds large fragments too weakly, to the slab and to each other. A star marks what is adsorbed. Energies are electronic, with no zero-point energy unless they say so. PET-MAD ran with D3 dispersion. The slab is Ta27Si60, with its lowest 45 atoms held, in a cell of 1.53 nm² by 27.5 Å, with a dipole correction. Its k-mesh is 2×2 shifted for structures and 3×3 shifted for energies, which are extrapolated from a Gaussian smearing of 0.2 eV. Each energy had a search for lower electronic states. rev-vdW-DF2's also tested for a magnet, and the other methods have spin only where it found one. In a bond or a structure the slab's atoms are marked (s) and the layer's (l), and z is from the slab's highest atom under the layer alone. Atoms count as bonded within 1.22 times the sum of their covalent radii plus 0.1 Å, and hollows of different stacking aren't told apart. Wavenumbers are with the slab held still, so by the reduced mass the stretch of a bond to one of its atoms is too low, by up to about half where that atom is much the lighter. The layer is held still too, so the stretch of a heavy atom's bond to one of its light atoms can be several times too low. The layer serves as the surface. Its atoms stay near their places in the lowest arrangement found in which all touch the slab, and none of the slab's moves by over about 1.8 Å. Each energy is taken against that layer alone. Whatever the equation names is added to the whole layer. Whether such a layer would form, or last at a process's temperature, isn't tested here. Each reactant and product is at its lowest found, in a cell of its own with the whole layer.", "the_layer_alone_in_rev-vdW-DF2": {"copies_by_their_bonds": {"Ta to 1 Si": 9, "Ta to 3 Si and 1 Ta": 4, "Ta to 3 Si and 2 Ta": 3, "Ta to 2 Si and 1 Ta": 3, "Ta to 4 Si and 3 Ta": 3, "Ta to 5 Si and 2 Ta": 3, "Ta to 2 Si": 2}, "contacts_of_bonding_length_between_copies": {"Ta–Ta": 88}, "it_rebuilds_the_face": "It moves atoms of the slab by up to about 1.7 Å."}, "search": "The learned potential PET-MAD began 18 scans and 40 guesses with the bonds half made, and refined the lowest. DFT tried 3 of its lowest paths, and a lower one may exist. Moves between sites are taken to be faster than the step.", "known_errors": ["Against 15 barriers of small molecules on Ru, Rh, Ir and NiAl, derived from measurements (three are those of functionals that match molecular beams, one of them RPBE), the mean absolute error was 0.41 eV (46% of the mean size) in rev-vdW-DF2, 0.50 (55%) in r²SCAN+rVV10, 0.35 (39%) in optB88-vdW and 0.16 (18%) in RPBE. On average rev-vdW-DF2 put the 7 from the gas 0.56 eV (77%) too low, the 5 splittings on the surface 0.29 eV (31%) too low and the 3 recombinations 0.28 eV (22%) too high. In rev-vdW-DF2, 29 differences between them of over 0.2 eV (0.87 on average) were 58% off, and 86% had the right sign. So rev-vdW-DF2 missed our pass mark (0.2 eV and 25%, with differences under 50% off and 85% right in sign). RPBE met it. Trends between faces are barely tested. No measured case had a halogen, a precursor or a large ligand, or was on Mo or a silicide.", "In all 26 whole reactions that were checked against tabulated enthalpies (of metal halides, carbonyls and RuO₄), all four methods put the way from the gaseous precursor to the film too far uphill, by a mean 1.6 to 1.9 eV a molecule (47% to 57% of the mean size). Their spread doesn't show this error, and how it's shared among the steps is unknown.", "That check is of clean faces. Among spectators only two values were checked, water's binding among O on Ru and CO's barrier to burning among O on Rh (with 0.44 of a layer, against the measured 0.5), and the mean absolute error was 0.18 eV (20% of the mean size) in rev-vdW-DF2, 0.33 (37%) in r²SCAN+rVV10, 0.18 (21%) in optB88-vdW and 0.27 (30%) in RPBE. These are too few for a pass.", "A lower arrangement may exist. A fragment that is no step's reactant has seldom had such a start.", "Of 161 random states and tops on covered faces, a search twice as long from another seed found one lower by over 0.1 eV for 29 (18%), by 1.12 eV at most, and only a higher one for 25. It found one for 1 of the 2 that had none.", "In 14 random cases with no spin in the narrower cells, VASP's r²SCAN+rVV10 gave the saddles' heights over their two ends within 0.008 eV of this program's on average (1.0% of their mean size), and 0.04 eV at worst."], "outcome": "On the lowest proposed path DFT found no saddle, and its start relaxed straight to the products. The top is no stationary point: DFT relaxed it with its reacting coordinates held where PET-MAD's path was highest, and with springs on any other bond within the adsorbate that was about to part.", "in_rev-vdW-DF2": {"apart": {"TaBr5*": "Ta to 4 Ta; Br to 1 Ta (×3); Br to 2 Ta"}, "along_the_path": {"top": {"eV_against_the_top_on_the_structures_mesh": 0.0, "parting_Ta1–Br3_Å": 3.14, "bonded": "Ta to 5 Ta; Br to 3 Ta; Br to 2 Ta (×2); Br to 1 Ta"}, "after": {"eV_against_the_top_on_the_structures_mesh": -0.14, "parting_Ta1–Br3_Å": 3.7, "bonded": "Ta to 5 Ta; Br to 3 Ta; Br to 2 Ta (×2); Br to 1 Ta"}}, "at_the_top": {"bonds_to_the_slab_Å": {"Ta1–Ta(l)": [2.78, 2.83, 3.12, 3.19, 3.34], "Br3–Ta(l)": [2.69, 2.77, 2.84], "Br4–Ta(l)": [2.69, 2.89], "Br5–Ta(l)": [2.67, 2.67], "Br6–Ta(l)": [2.58]}, "own_bonds_Å": {"Ta1–Br2": 2.55, "Ta1–Br3": 3.14, "Ta1–Br4": 2.62, "Ta1–Br6": 2.64}, "bader_charge_e": -1.82, "bader_charges_e": {"Ta1": 1.03, "Br2": -0.55, "Br3": -0.6, "Br4": -0.56, "Br5": -0.59, "Br6": -0.54}, "work_function_eV": {"the_layer_alone": 4.36, "with_it": 4.66}, "wavenumbers_cm-1": "28 33 39 46 49 65 68 89 107 108 109 132 145 153 156 176 189 211", "structure_Å": "Ta1 0.00 0.00 3.89; Br2 1.00 -0.30 6.22; Br3 2.50 1.89 3.78; Br4 -1.08 2.26 4.66; Br5 2.02 -2.56 3.42; Br6 -1.70 -1.91 4.55; Ta(l) 2.21 -0.23 2.14; Ta(l) -0.33 -0.21 1.14; Ta(l) 0.36 2.58 2.18; Ta(l) -2.24 1.63 2.31; Ta(l) -2.66 -1.20 2.26; Ta(l) 2.88 3.35 1.38; Ta(l) 1.90 -3.14 0.82"}}, "notes": ["Where a top lies below the reactants or the products, the barrier is only the rise to the higher of those."], "doubts": ["Some of these results are doubtful; see the notes after them."], "notes_on_the_results": {"doubts": ["TaBr5* moves distant atoms of the slab or the layer by up to 1.01 Å, so its energy may include a change of the face itself.", "In rev-vdW-DF2 1 of 2 starts of TaBr5* didn't stay as they were. The lowest of those became TaBr4* + Br*, 0.43 eV below the given state, which may be short-lived.", "On PET-MAD 100 of 112 starts of TaBr5* broke up, so it may split as it lands. Its state is only the lowest that stayed whole.", "The top moves an atom of the slab or the layer by 1.14 Å, so it doesn't simply lie on the face as that was cut.", "Another path has a saddle in rev-vdW-DF2, at +0.29 eV from this top."]}, "run_times": ["a search for a fragment's layers with the learned potential PET-MAD (117 atoms): 2,686 s on 16 vCPUs (AMD EPYC).", "anneals by molecular dynamics, and relaxations with a learned potential, and not DFT (114 atoms): 105 s on one shared H100.", "relaxations with a learned potential, and not DFT (114 atoms): 2 s on one shared H100.", "rev-vdW-DF2 relaxation of a slab in our DFT code, 5 runs (114 atoms): 166 to 274 s each on 16 vCPUs (AMD EPYC).", "rev-vdW-DF2 single point on a slab in our DFT code, with a search for lower electronic states, 2 runs (114 atoms): 65 to 702 s each on 16 vCPUs (AMD EPYC).", "a search for a fragment's poses with the learned potential PET-MAD (120 atoms): 2,201 s on 16 vCPUs (AMD EPYC).", "a search for a step's saddles with the learned potential PET-MAD (120 atoms): 1,991 s on 16 vCPUs (Intel Xeon).", "rev-vdW-DF2 search for a saddle and its ends in our DFT code, with the learned potential PET-MAD choosing the steps (120 atoms): 3,430 s on 16 vCPUs (AMD EPYC).", "a run of our DFT code that needed more memory, 2 runs (114 to 120 atoms): 266 to 794 s each on 16 vCPUs (AMD EPYC, Intel Xeon).", "rev-vdW-DF2 single point on a slab in our DFT code, with a search for lower electronic states, 2 runs (114 to 120 atoms): 340 to 350 s each on 32 vCPUs (AMD EPYC).", "r²SCAN+rVV10 single point on a slab in our DFT code, with a search for lower electronic states, 2 runs (114 to 120 atoms): 786 to 1,359 s each on 16 vCPUs (Intel Xeon).", "optB88-vdW single point on a slab in our DFT code, with a search for lower electronic states, 2 runs (114 to 120 atoms): 146 to 466 s each on 16 vCPUs (AMD EPYC, Intel Xeon).", "RPBE single point on a slab in our DFT code, with a search for lower electronic states, 2 runs (114 to 120 atoms): 184 to 189 s each on 16 vCPUs (AMD EPYC).", "rev-vdW-DF2 force constants of an adsorbate by finite differences in our DFT code (120 atoms): 3,874 s on 16 vCPUs (Intel Xeon)."]}